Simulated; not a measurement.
{"formula": "Na2CaP2S6·8H2O", "space_group": "C2/c", "property": "point defect", "of": {"defect": "F on O's site", "site_is_one_of": [["O", "8f", 0.0074, 0.0422, 0.6469], ["O", "8f", 0.0818, 0.3335, 0.937], ["O", "8f", 0.0952, 0.4597, 0.7338], ["O", "8f", 0.1831, 0.1727, 0.8232]]}, "method": {"name": "HSE06 supercell at one k-point, with the atoms held where r²SCAN+rVV10 left them after a search in PBEsol, and corrected for its size", "program": "VASP 6.6.1, with our DFT code for the band gap and the permittivities, and pydefect 0.10.1 for the correction"}, "notes": ["Charges from +1 to −1 were calculated, in a supercell of 70 atoms whose images lie 8.6 Å apart. There, at one mean-value k-point, away from Γ, VASP relaxed 14 defect structures with PBEsol, and then, with r²SCAN+rVV10, the best at each charge that the defect held. A relaxation stops, often at its first step in the second functional, once it is predicted to gain under 4 meV more in the first or 8 meV in the second, and that gain is counted. One that runs out of steps may have up to 50 meV left. The size correction (after Kumagai and Oba) uses a static permittivity of 5.4 to 5.9 by axis. Of the four sites that O has, only three were calculated.", "Only the nearest neighbours are listed, so longer bonds may be left out.", "The remaining notes are on the crystal's structure and ground state.", "The gap in r²SCAN+rVV10 is typically 20 to 30% too narrow, by our tests."], "caution": "Some of these results are doubtful; see the notes after them.", "values": {"host_band_gap_eV": 4.47, "stable_charges": [1, -1], "transition_levels": [{"charges": "+1/-1", "above_valence_band_eV": 2.27, "below_conduction_band_eV": 2.21}]}, "structure": {"cell": {"a": 14.459, "b": 9.22, "c": 14.057, "beta": 115.59}, "sites": [["Na", "4c", 0.25, 0.25, 0], ["Na", "4e", 0, 0.1712, 0.25], ["Ca", "4e", 0, 0.7468, 0.25], ["H", "8f", 0.0384, 0.3098, 0.9726], ["H", "8f", 0.0535, 0.0218, 0.9197], ["H", "8f", 0.065, 0.0359, 0.6279], ["H", "8f", 0.0838, 0.4404, 0.9403], ["H", "8f", 0.145, 0.5026, 0.7994], ["H", "8f", 0.1375, 0.4378, 0.6971], ["H", "8f", 0.199, 0.0685, 0.8273], ["H", "8f", 0.2173, 0.215, 0.7826], ["P", "8f", 0.1999, 0.2368, 0.5426], ["O", "8f", 0.0074, 0.0422, 0.6469], ["O", "8f", 0.0818, 0.3335, 0.937], ["O", "8f", 0.0952, 0.4597, 0.7338], ["O", "8f", 0.1831, 0.1727, 0.8232], ["S", "8f", 0.0642, 0.326, 0.4471], ["S", "8f", 0.1885, 0.0209, 0.5653], ["S", "8f", 0.2222, 0.1633, 0.316]], "relaxed_in": "r²SCAN+rVV10", "starting_structure": "a measured one from the Crystallography Open Database"}, "ground_state": {"method": "r²SCAN+rVV10", "program": "our DFT code", "energy_above_hull_meV_per_atom": 12, "magnetic_order": "none"}, "notes_on_the_results": {"notes": ["VASP then ran HSE06 on four of the defect's structures and on the perfect cell, with the atoms held. Those are the states that were stable in r²SCAN or might become so, and the hybrid hasn't tested any other charge. The valence-band top is the perfect cell's highest level, moved by r²SCAN's step from its k-point to the true top, and the gap of 4.5 eV is HSE06's by our DFT code.", "As the Fermi level rises through the gap, the defect's charge goes from +1 to −1. (+1/−1) lies 2.27 eV above the valence-band top and 2.21 eV below the conduction-band bottom. It takes more than one electron at once (negative U), and there the charge 0 lies 0.58 eV higher.", "Counting from the valence-band top, the study from r²SCAN+rVV10's energies, in the same gap, has (+1/−1) at 2.12 eV.", "At a charge of +1, it has 1 H at 1.01 Å, where O had 2 H at 0.98 Å (of which 1 H is now 1.92 Å away), and lies 0.3 Å off the site, and 2 H atoms have moved 0.8 Å away from the defect's site. At a charge of −1, it has 1 Ca at 2.13 Å, 1 Na at 2.14 Å and 1 H at 2.41 Å, where O had 2 H at 0.98 Å (of which 1 H is now 2.85 Å away), and lies 0.3 Å off the site, and one H atom has moved 2.7 Å off its site.", "At a charge of +1, HSE06 leaves a force of 1.0 eV/Å, net of any in the perfect cell, on an atom, so that state might gain up to some tenths of an eV by relaxing.", "It didn't settle on every site, so a lower one may have been missed.", "HSE06 often makes so wide a gap too narrow, by a few tenths of an eV or, in the widest, by over 2 eV, so levels may lie further from one edge or both than is given, and one just inside the true gap may be missed."], "on_the_method": {"known_error": "Twenty donors' levels were 0.13 eV from measured ones on average, but the eight deeper than 0.1 eV were 0.3 off and the worst 1.2."}}, "run_times": {"this_property": ["Our DFT code, r²SCAN single point, 2 runs (70 atoms): 6 s (15 k-points) and 23 s (63 k-points) on 16 vCPUs (AMD EPYC).", "Our DFT code, r²SCAN single point with band energies, 4 runs (70 atoms): from 25 s (15 k-points, bands at 30 k-points) to 36 s (15 k-points, bands at 59 k-points) on 16 vCPUs, summing to 1.9 min.", "Our DFT code, HSE06 single point with band energies (70 atoms, 9 k-points, bands at 4 k-points): 3.7 min on 32 vCPUs (Intel Xeon).", "Our DFT code, r²SCAN DFPT Γ-point phonons, permittivity and Born charges with their ground state (70 atoms, 15 k-points, further k-points of its own for the field's response): 3.0 min on 16 vCPUs (Intel Xeon).", "pydefect, finite-size charge corrections, 32 runs: 2 to 4 s each on 4 vCPUs (AMD EPYC), summing to 95 s.", "Its runs, timed or not, include those on the perfect crystal, and the semilocal search for the defect's structures."]}}